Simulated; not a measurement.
{"formula": "CuCrO2", "space_group": "R-3m", "property": "the elastic constants, and the bulk, shear and Young's moduli", "method": {"name": "small strains, starting from the crystal as relaxed in r²SCAN+U (U = 1 eV on Cr)", "program": "our DFT code", "run_in": "r²SCAN+U", "as_run": ["Our DFT code strained the relaxed crystal, in r²SCAN+U."], "by_quantity": ["bulk modulus: r²SCAN+U, Hill's mean"], "in_general": "The cell is strained slightly along each independent direction, its atoms are relaxed, and the elastic constants are read from the stresses, in the ground state's own method and magnetic order. The moduli are Hill's means for a dense polycrystal at 0 K. They say how a perfect crystal gives at first, and nothing of when it yields or breaks. Our DFT code, VASP or ABINIT gives the forces and stresses, and our own scripts fit the constants to them. Outside our DFT code they also relax the atoms, and they correct VASP's stress for its cutoff."}, "notes": ["Our DFT code strained the relaxed crystal, in r²SCAN+U."], "caution": "Some of these results are doubtful; see the notes after them.", "values": {"bulk_modulus_in_GPa": 174, "shear_modulus_in_GPa": 61, "Young's_modulus_in_GPa": 165}, "structure": {"cell": {"a": 2.972, "c": 17.095}, "sites": [["Cu", "3a", 0, 0, 0], ["Cr", "3b", 0, 0, 0.5], ["O", "6c", 0, 0, 0.1074]], "relaxed_in": "r²SCAN+U (U = 1 eV on Cr)", "starting_structure": "a measured one from the Crystallography Open Database"}, "notes_on_the_results": {"notes": ["Elastic constants in GPa (atoms relaxed under strains of about 1%, x along a and y in the plane of a and b, averaged over magnetic domains): C₁₁ = 243, C₁₂ = 81.8, C₁₃ = 134, C₃₃ = 495, C₄₄ = 32.0, C₁₄ = −3.9.", "A polycrystal, by Hill's mean: bulk modulus 174 GPa, shear modulus 61.3 GPa, Young's modulus 165 GPa, Poisson's ratio 0.34. The crystal is so anisotropic that the mean is only a rough guide, since Reuss's and Voigt's bounds put the shear modulus between 51.6 and 71.0 GPa."]}, "run_times": {"this_calculation": ["Our DFT code, r²SCAN+U relaxation in a fixed cell for the elastic constants, 9 runs (8 atoms, 200 k-points, spin-polarised): from 9 s to 27 s (both of those: 3 steps) on 16 vCPUs, summing to 2.4 min."]}}